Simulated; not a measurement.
{"series": "Knocking Cl, kicked with any ligands of its own, off a rearranged form of amorphous SiO₂ with free OH, along the normal, after a modification (added HCl)", "what_changes": "the coverage, and with it the site", "about": "These values are gathered from the members' own records, and the series may have further members that aren't given here. A pair of members is compared in the methods that have both. The methods disagree on it if two put it in opposite orders, each by more than any stated margin, and it's otherwise too close to tell if one is within that margin. Signs are counted likewise. A percentage is null where the mean size is within the margin. Agreement between methods doesn't show that they're right.", "quantities": [{"quantity": "the least kick that takes it off, in eV", "methods_and_checks": ["Molecular dynamics in r²SCAN in VASP, on few k-points, with each threshold found to within 3%. Where surfaces are compared, each has one site, chosen for its few bonds to the host, and beside a foreign atom if any is. It needn't be the easiest site. A group's atoms all get the same velocity, and the threshold for a recoil of just one of them could be quite different. A sample was searched again in other functionals. Three thresholds in r²SCAN were checked against electron-beam damage. A threshold's largest part is the energy to free an atom, which was checked by 24 elements' cohesive energies, without zero-point or spin–orbit terms. In r²SCAN those are a mean of 0.36 eV (6%) off, and the differences between elements 0.51 eV (25%), of which 94% have the right sign. The three thresholds meet the marks that were set beforehand, and those differences miss theirs, of 20%. Neither check has a surface of this sort, so it's unchecked."], "members": [{"member": "1 in the cell, or 0.7 per nm²: Cl from atom 93, with 1 bond to Si", "r²SCAN": 6.58}, {"member": "4 in the cell, or 2.8 per nm²: HCl from atom 97, with 0 bonds to the rest", "r²SCAN": 0.693}]}, {"quantity": "the frozen removal energy, in eV", "methods_and_checks": ["In VASP, on few k-points. The energy to take the kicked atoms far away with every atom frozen, theirs and the slab's, as single points on the r²SCAN structure. The slab and the free atoms are each neutral, and each the lowest that a few starting spins led to. The other methods start from r²SCAN's electronic states, and only rVV10 has long-range dispersion. Nothing relaxes, so it's more than a desorption energy. It can't be measured."], "members": [{"member": "1 in the cell, or 0.7 per nm²: Cl from atom 93, with 1 bond to Si", "r²SCAN": 5.04, "r²SCAN+rVV10": 5.12, "PBEsol": 5.28, "RPBE": 4.74, "HSE06": 5.02}, {"member": "4 in the cell, or 2.8 per nm²: HCl from atom 97, with 0 bonds to the rest", "r²SCAN": 0.71, "r²SCAN+rVV10": 0.85, "PBEsol": 0.76, "RPBE": 0.36, "HSE06": 0.59}], "agreement": {"margin": 0.1, "all methods": {"on_each_member's_sign": {"agree": 2, "disagree": 0}, "on_each_pair's_order": {"agree": 1, "disagree": 0}}, "r²SCAN+rVV10 against r²SCAN": {"on_each_member's_sign": {"agree": 2, "disagree": 0}, "on_each_pair's_order": {"agree": 1, "disagree": 0}, "mean_difference": 0.11, "mean_absolute_difference_as_percent_of_the_mean_size": 3.8, "mean_absolute_difference_in_changes_between_members_as_percent_of_their_mean_size": 1.4}, "PBEsol against r²SCAN": {"on_each_member's_sign": {"agree": 2, "disagree": 0}, "on_each_pair's_order": {"agree": 1, "disagree": 0}, "mean_difference": 0.145, "mean_absolute_difference_as_percent_of_the_mean_size": 5.0, "mean_absolute_difference_in_changes_between_members_as_percent_of_their_mean_size": 4.4}, "RPBE against r²SCAN": {"on_each_member's_sign": {"agree": 2, "disagree": 0}, "on_each_pair's_order": {"agree": 1, "disagree": 0}, "mean_difference": -0.325, "mean_absolute_difference_as_percent_of_the_mean_size": 11.3, "mean_absolute_difference_in_changes_between_members_as_percent_of_their_mean_size": 1.2}, "HSE06 against r²SCAN": {"on_each_member's_sign": {"agree": 2, "disagree": 0}, "on_each_pair's_order": {"agree": 1, "disagree": 0}, "mean_difference": -0.07, "mean_absolute_difference_as_percent_of_the_mean_size": 2.4, "mean_absolute_difference_in_changes_between_members_as_percent_of_their_mean_size": 2.3}}}]}